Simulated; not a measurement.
{"formula": "La2CoN", "space_group": "Immm", "property": "magnetic ground state among collinear orders", "method": {"name": "r²SCAN+rVV10", "program": "dft", "known_error": "On metals of V to Ni other than oxides and halides in our tests, it told rightly whether a magnet has a net moment or is an antiferromagnet in 82 of 96, made strong magnets' net moments 14% too large on average, and gave moments to 13 of 22 that have no magnetic order. Its competing phases and elements may have used any of our builds. Put on one zero, their energies agreed within 0.13 meV per atom in nine of ten, but about one magnetic run in fifty ended in another state."}, "notes": ["The moments are spins alone, and a site's is that within a sphere whose radius is about 0.4 of its atom's shortest bond.", "Plain r²SCAN's moments in the antiferromagnetic metals that we tested were about right where the measured ones are large, but 1 to 2 μB too high where those are about 2 μB or less. Plain r²SCAN also gives moments, small or large, to many metals that have no magnetic order.", "r²SCAN puts the magnetic metals Cr, Fe and Co too low in energy beside many of their compounds, so this crystal's energy above the hull may be too high."], "caution": "Some of these results are doubtful; see the notes after them.", "structure": {"cell": {"a": 3.654, "b": 3.71, "c": 14.1}, "sites": [["La", "4i", 0, 0, 0.3789], ["Co", "2a", 0, 0, 0], ["N", "2b", 0, 0.5, 0.5]], "relaxed_in": "r²SCAN+rVV10", "starting_structure": "a calculated one from the Alexandria database"}, "values": {"magnetic_order": "antiferromagnetic", "kind_of_order_is_decided_in_this_method": true, "net_moment_μB_per_formula_unit": 0.0, "site_moments_μB": {"Co": [1.39, -1.39], "N": [0.1, -0.1]}, "list_of_orders": [{"order": "the ground state's order (spins opposed in all of the other Co–Co pairs at 3.68 Å and half of the Co–Co pairs at 7.53 Å)", "energy_meV_per_magnetic_atom": -84}, {"order": "spins opposed in none of the other Co–Co pairs at 3.68 Å and all of the Co–Co pairs at 7.53 Å", "energy_meV_per_magnetic_atom": -74}, {"order": "parallel spins", "energy_meV_per_magnetic_atom": 0}]}, "ground_state": {"method": "r²SCAN+rVV10", "program": "dft", "energy_above_hull_meV_per_atom": 137}, "notes_on_the_results": {"notes": ["By their coarse meshes of k-points, the list's energies can be several meV off.", "Spins are parallel out to 3.65 Å, and opposed in all of the Co–Co pairs at 3.71 Å and in all at 5.21 Å. The spins form alternating (011) layers, 3.6 Å apart. The pairs that N bridges at over 140° are Co–N–Co at 3.65 Å (180°), all parallel.", "This is the lowest state found from six collinear starts. The list's distances and energies, per Co, are from rougher runs with fewer k-points, on the structure relaxed from parallel spins. With the two compared states relaxed and with the full k-points, this state lies 86 meV per Co below parallel spins. The list leaves out the state without moments, which lies at +140.", "By our own fit to the orders' energies, the couplings compete. So a non-collinear order, which this search leaves out, may be lower.", "In its magnetic order, a distortion strains the crystal by up to 0.5% and shifts atoms by up to 0.01 Å, which is averaged out in the structure that is given."]}}